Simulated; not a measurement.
{"formula": "Ti3Nb2Al3", "space_group": "Immm", "property": "magnetic moments under pressure", "method": {"name": "r²SCAN, from cells of slightly less and more volume with the shape and atoms relaxed, at 0 K", "program": "dft", "known_error": "In our tests of r²SCAN on three strongly magnetic metals, the net moment's fall with pressure was within 12% of the measured one in two of them, but three times too small in YFe₂, and in 29 crystals whose d ln m/d ln V was 1 or more, another meta-GGA found no magnetic order in half, and typically differed by a factor of two in the rest."}, "caution": "The crystal's structure or ground state is in some doubt; see the notes after the results.", "values": {"log_moment_slope_with_log_volume": 3.58, "hydrostatic_bulk_modulus_GPa": 129}, "structure": {"cell": {"a": 3.848, "b": 4.127, "c": 16.853}, "sites": [["Ti", "2a", 0, 0, 0], ["Ti", "4j", 0.5, 0, 0.1181], ["Nb", "4i", 0, 0, 0.2446], ["Al", "2c", 0.5, 0.5, 0], ["Al", "4j", 0.5, 0, 0.3754]], "relaxed_in": "r²SCAN", "starting_structure": "a calculated one from the Alexandria database"}, "ground_state": {"method": "r²SCAN", "program": "dft", "energy_above_hull_meV_per_atom": 64, "magnetic_order": "antiferromagnetic"}, "notes_on_the_results": {"notes": ["With 2% less and more volume (steps of 0.02 in ln V), and the shape and atoms relaxed, in the same magnetic order, the pressure changes by +2.67 and −2.48 GPa, which is a bulk modulus of 129 GPa. Each 1% of volume changes a by 0.38%, b by 0.29% and c by 0.33%.", "The integral of the spin density's size, which is 0.26 μB per atom, changes by −7.41% when squeezed and by +6.91% when stretched, so d ln m/d ln V is 3.58.", "The remaining notes are on the crystal's structure and ground state.", "DFT often gives a metal weak moments that the real one lacks, so this one's may not be real.", "In its magnetic order, a distortion strains the crystal by up to 0.4% and shifts atoms by up to 0.01 Å, which is averaged out in the structure that is given."]}, "run_times": {"this_property": ["r²SCAN relaxation in a fixed cell, 9 runs (16 atoms, 405 k-points, spin-polarised): from 37 s (1 step) to 92 s (4 steps) on 16 vCPUs, summing to 9.2 min."]}}